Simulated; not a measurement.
{"property": "formation energy and charge levels of a defect in a 2D semiconductor or insulator", "host": "monolayer MoTe₂ (2H)", "formula": "MoTe2", "defect": "Cu on a site of Mo", "symbol": "Cu_Mo", "series": ["Atoms on a site of Mo, in monolayer MoTe₂, with what is put in changing", "Monolayers with Cu on the site of a cation, with the host changing"], "method": "Plane-wave PAW DFT in our DFT code, on a free-standing monolayer that repeats only in its plane, with no symmetry and no vibrations. r²SCAN+rVV10 made 120 rough relaxations in a cell of 36 sites at one k-point, from different sites, remade bonds, random moves and net spins, and from the lowest neutral shapes among 120 relaxations in the learned potential PET-MAD and in another. r²SCAN+rVV10 relaxed the lowest few at each charge in the main cell of 108 sites at Γ, and HSE06, which has no dispersion here, relaxed the lowest few of those, and each charge's shape at the next. r²SCAN+rVV10 also tried HSE06's lowest. rev-vdW-DF2 relaxed only r²SCAN+rVV10's lowest, or failing that HSE06's. Each of these three functionals has its own lattice, which is held. Forces were brought under 0.025 eV/Å. The charges from −2 to +2 were tried. The screened hybrid is a single point on HSE06's structure. It is r²SCAN with a share of exact exchange that follows the sheet's calculated screening, from 5% at short range to 100% at long range. Spin–orbit coupling is only in the values that name it, which are single points with any moment along the normal. Each listed charge's lowest state in the main cell was tested by our DFT code's search for lower electronic states. A charged cell is corrected to a lone defect by our own form of the dielectric-slab correction (after Komsa and others, Phys. Rev. X 4, 031044), with r²SCAN+rVV10's static polarisabilities and the far atoms' potentials.", "lab_check_and_known_error": "This kind missed its lab check for levels, sites and ionisation energies, and passed it for the type of doping. The levels were measured by tunnelling in Mo and W dichalcogenides on substrates, while these sheets are free, and are themselves uncertain by 0.1 to 0.35 eV. With spin–orbit shifts added, HSE06's one-electron levels missed 21 measured depths by 0.30 eV on average (14% of the gap, against a mark of 10%), mostly by being shallower, and ordered 87% of clearly different pairs rightly. Its charge transition levels missed 12 by 0.29 eV (15%), the screened hybrid's by 0.27 (14%), and both ordered only 55% rightly. HSE06 had the measured type of doping in 24 of 26 cases, and the site, shape or spin in 10 of 14, some of them measured on thicker crystals, and two hosts' ionisation energies missed by 3% on average. Before doubtful measurements were set aside those were 25 of 29, 10 of 15 and, for three hosts, 6%. No formation energy was checked against a measurement. In r²SCAN+rVV10, and mostly in Mo and W dichalcogenides, a cell about twice as large moved formation energies and levels by 0.02 eV on average (under 1% of the mean energy or gap), though a shallow carrier's can move by 0.2. In that functional VASP repeated 49 formation energies to 0.02 eV on average (0.7% of their mean size), and 99 levels to under 0.01 eV (0.3% of the gap). In 59 cases from across this kind, a search with three times the starts found an HSE06 state that was over 0.1 eV lower (4% of a typical gap) at 10 of 195 charges, by up to 0.85 eV, though at none in a Mo or W dichalcogenide.", "definitions": "A defect counts as named while its guests stay near their sites and no other atom leaves its own by most of a bond. Other defects of the same atoms, such as swaps, weren't searched in full. Charge transition levels are thermodynamic, between the lowest shapes and spins found at each charge, and include the weakly screened energy of charging a sheet in vacuum. Of the band gaps, only the screened hybrid's and G₀W₀'s have that energy too, so a level just beyond another method's edge (a negative depth) can be inside a free sheet's gap. The screened hybrid's depths can be a few tenths of an eV too large, as its gap is mostly wider than G₀W₀'s and lacks spin–orbit coupling. A substrate or a dielectric would narrow the gap, and make donors and acceptors shallower. A carrier spreads over the cell if its mean weight on the outer half of the atoms is over 60% of that on all. A charge that is only such a carrier isn't counted, and a method that doesn't hold a charge has no value for its levels. A defect that is positive at mid-gap acts as a donor, and one that is negative as an acceptor, while a neutral one may still be a deep trap. There two charges are given where a level lies within 0.1 eV, and a neutral defect's spread carrier counts as given up. The screening length is 2π times the in-plane polarisability. One-electron levels are Kohn–Sham eigenvalues above that method's valence band, aligned by the far atoms with no charge correction. They're among the ten bands on either side of the last filled one, less those that spread over the cell. Without spin or spin–orbit coupling each holds two electrons. HSE06's solid reservoirs have r²SCAN+rVV10's cells, which are scaled to its own minimum unless they hold layers, chains or molecules. In a limit that is rich in one of the host's elements, the monolayer sets the other's, and no further compound is considered. A method in which the monolayer is unstable against its elements has no such limits. Heights count from the bent sheet, and nearest atoms are in Å from the defect's middle, with z along the normal. Moments are Hirshfeld's. A small v is a vacancy.", "notes": ["Cu_Mo(+2) has another spin within 0.05 eV in HSE06, so its spin is undecided.", "Cu_Mo(+1) has another spin within 0.05 eV in HSE06, so its spin is undecided.", "Cu_Mo(0) is counted, in r²SCAN+rVV10 and the runs that start from it, with a net spin of 3 μB.", "Cu_Mo(0) has another spin within 0.05 eV in HSE06, so its spin is undecided.", "Cu_Mo(0) has opposed moments in HSE06, which favours them, so it may be a broken-symmetry stand-in for the true spin state. Its largest moment is 0.8 μB there, and 0.6 in r²SCAN+rVV10.", "Cu_Mo(-1) is counted, in r²SCAN+rVV10 and the runs that start from it, with a net spin of 0 μB and another shape. There: One Cu lies 0.34 Å along the normal and 0.70 Å sideways from a site of Mo, with 5 Te at 2.54 (×4) and 2.75 Å and 2 Mo at 3.10 Å. From it, that site's other neighbours are 1 Te at 3.83 Å. The sheet bends by 0.1 Å across the cell.", "Cu_Mo(-1) has opposed moments in HSE06, which favours them, so it may be a broken-symmetry stand-in for the true spin state. Its largest moment is 0.8 μB there, and 0.6 in r²SCAN+rVV10.", "Cu_Mo(-2) has opposed moments in HSE06, which favours them, so it may be a broken-symmetry stand-in for the true spin state. Its largest moment is 0.8 μB there, and 0.7 in r²SCAN+rVV10.", "In the screened hybrid the charge -2 is stable over less than 0.15 eV, which is within the method's error."], "host_values": {"lattice_constants_Å": {"HSE06": [3.512], "r²SCAN+rVV10": [3.54], "rev-vdW-DF2": [3.538]}, "bonds_in_HSE06_Å": {"Mo–Te": [2.7]}, "band_gap_eV": {"HSE06": 1.57, "screened hybrid": 1.9, "r²SCAN+rVV10": 1.17, "rev-vdW-DF2": 1.11, "r²SCAN+rVV10 with spin–orbit coupling": 1.04, "G₀W₀ from r²SCAN, on HSE06's structure": 1.67}, "valence_band_from_the_vacuum_eV": {"HSE06": -5.22, "screened hybrid": -5.4, "r²SCAN+rVV10": -5.08, "rev-vdW-DF2": -5.08, "r²SCAN+rVV10 with spin–orbit coupling": -4.95}, "static_screening_length_in_r²SCAN+rVV10_Å": 67.6, "carriers_trapped_by_the_perfect_sheet": {"about": "In the same cells and methods, the sheet with no defect was searched for a pair of holes or of electrons that traps itself, from joined atoms and broken bonds, and in HSE06 for a single carrier, from a few distortions. A positive depth means that they are lower trapped than in the band, and a negative one that the state is metastable. No barrier to trapping was calculated, and none of this was checked against a measurement.", "states": [{"carriers": "an electron", "structure_in_HSE06": "No bond is made or broken. The largest moment is 0.78 μB, on Mo.", "transition": "(0/-1)", "below_the_conduction_band_eV": {"HSE06": -0.06, "screened hybrid": 0.02}}, {"carriers": "two electrons", "structure_in_HSE06": "No bond is made or broken. The largest moment is 0.80 μB, on Mo.", "transition": "(0/-2)", "below_the_conduction_band_eV": {"HSE06": -0.33, "screened hybrid": -0.24}}]}, "formation_energy_eV_per_formula_unit": {"HSE06": -1.0, "r²SCAN+rVV10": -0.66, "rev-vdW-DF2": -0.53}}, "formation_energy_when_neutral_eV": {"caution": "Some of these results are doubtful; see the notes after them.", "from fcc Cu and bcc Mo": {"HSE06": 3.49, "r²SCAN+rVV10": 3.31, "rev-vdW-DF2": 3.32}, "on the two limits": "They are lower bounds, since a guest's own compounds with the host's elements may form first, which can raise them by several eV.", "Mo-rich, with Cu from fcc Cu": {"HSE06": 3.49, "r²SCAN+rVV10": 3.31, "rev-vdW-DF2": 3.32}, "Te-rich, with Cu from fcc Cu": {"HSE06": 2.49, "r²SCAN+rVV10": 2.65, "rev-vdW-DF2": 2.79}, "notes_on_the_results": {"caution": ["At the charge 0, r²SCAN+rVV10 has another shape or spin than HSE06, and rev-vdW-DF2 starts from that."]}}, "charge_with_the_Fermi_level_at_mid_gap": {"HSE06": "0 or -1", "screened hybrid": "0", "r²SCAN+rVV10": "0", "rev-vdW-DF2": "0 or -1"}, "charges_stable_within_the_gap": {"HSE06": [1, 0, -1], "screened hybrid": [1, 0, -1, -2]}, "charge_transition_levels": [{"transition": "(+2/+1)", "from_the_vacuum_eV": {"HSE06": -5.56, "screened hybrid": -5.54, "r²SCAN+rVV10": -5.56, "rev-vdW-DF2": -5.51, "r²SCAN+rVV10 with spin–orbit coupling": -5.53}, "above_the_valence_band_eV": {"HSE06": -0.35, "screened hybrid": -0.14, "r²SCAN+rVV10": -0.48, "rev-vdW-DF2": -0.43, "r²SCAN+rVV10 with spin–orbit coupling": -0.58}, "below_the_conduction_band_eV": {"HSE06": 1.92, "screened hybrid": 2.05, "r²SCAN+rVV10": 1.66, "rev-vdW-DF2": 1.54, "r²SCAN+rVV10 with spin–orbit coupling": 1.62}}, {"transition": "(+1/0)", "caution": "Some of these results are doubtful; see the notes after them.", "from_the_vacuum_eV": {"HSE06": -4.91, "screened hybrid": -4.84, "r²SCAN+rVV10": -4.94, "rev-vdW-DF2": -5.01, "r²SCAN+rVV10 with spin–orbit coupling": -4.91}, "above_the_valence_band_eV": {"HSE06": 0.31, "screened hybrid": 0.56, "r²SCAN+rVV10": 0.14, "rev-vdW-DF2": 0.07, "r²SCAN+rVV10 with spin–orbit coupling": 0.03}, "below_the_conduction_band_eV": {"HSE06": 1.26, "screened hybrid": 1.34, "r²SCAN+rVV10": 1.04, "rev-vdW-DF2": 1.04, "r²SCAN+rVV10 with spin–orbit coupling": 1.01}, "notes_on_the_results": {"caution": ["At the charge 0, r²SCAN+rVV10 has another shape or spin than HSE06, and rev-vdW-DF2 starts from that."]}}, {"transition": "(0/-1)", "from_the_vacuum_eV": {"HSE06": -4.36, "screened hybrid": -4.31, "r²SCAN+rVV10": -4.33, "rev-vdW-DF2": -4.53, "r²SCAN+rVV10 with spin–orbit coupling": -4.31}, "above_the_valence_band_eV": {"HSE06": 0.86, "screened hybrid": 1.09, "r²SCAN+rVV10": 0.75, "rev-vdW-DF2": 0.55, "r²SCAN+rVV10 with spin–orbit coupling": 0.63}, "below_the_conduction_band_eV": {"HSE06": 0.71, "screened hybrid": 0.81, "r²SCAN+rVV10": 0.43, "rev-vdW-DF2": 0.56, "r²SCAN+rVV10 with spin–orbit coupling": 0.4}, "notes_on_the_results": {"caution": ["At the charge 0, r²SCAN+rVV10 has another shape or spin than HSE06, and rev-vdW-DF2 starts from that. At the charge -1, r²SCAN+rVV10 has another shape or spin than HSE06, and rev-vdW-DF2 starts from that."]}}, {"transition": "(-1/-2)", "from_the_vacuum_eV": {"HSE06": -3.64, "screened hybrid": -3.7, "r²SCAN+rVV10": -3.71, "rev-vdW-DF2": -3.65, "r²SCAN+rVV10 with spin–orbit coupling": -3.69}, "above_the_valence_band_eV": {"HSE06": 1.57, "screened hybrid": 1.7, "r²SCAN+rVV10": 1.37, "rev-vdW-DF2": 1.43, "r²SCAN+rVV10 with spin–orbit coupling": 1.26}, "below_the_conduction_band_eV": {"HSE06": 0.0, "screened hybrid": 0.2, "r²SCAN+rVV10": -0.19, "rev-vdW-DF2": -0.32, "r²SCAN+rVV10 with spin–orbit coupling": -0.22}, "notes_on_the_results": {"caution": ["In HSE06 and the screened hybrid the perfect sheet's own level for trapped electrons is deeper than this one or within 0.2 eV of it, so in this step the defect holds them little better, if at all. At the charge -1, r²SCAN+rVV10 has another shape or spin than HSE06, and rev-vdW-DF2 starts from that."]}}], "agreement_of_the_methods": "HSE06, r²SCAN+rVV10 and rev-vdW-DF2 agree on the sign of the formation energy from the elements, and span 0.18 eV, or 5% of the largest. HSE06, screened hybrid, r²SCAN+rVV10 and rev-vdW-DF2 agree on its charge at mid-gap, though a level lies close to there. From the vacuum, the 4 functionals' (+2/+1) levels span 0.05 eV, or 3% of HSE06's gap. From the vacuum, the 4 functionals' (+1/0) levels span 0.17 eV, or 11% of HSE06's gap. From the vacuum, the 4 functionals' (0/-1) levels span 0.22 eV, or 14% of HSE06's gap. From the vacuum, the 4 functionals' (-1/-2) levels span 0.07 eV, or 4% of HSE06's gap.", "states": [{"charge": 2, "method": "HSE06", "net_spin_μB": 3, "structure": "One Cu lies on a site of Mo, with 6 Te at 2.62 Å.", "largest_moments_μB": ["Mo 0.48", "Mo 0.48", "Mo 0.48", "Mo 0.48", "Mo 0.48", "Mo 0.48", "Mo 0.20"], "Bader_charges_e": ["Cu +0.08"], "one_electron_levels_in_the_gap_eV": {"HSE06": ["0.74 (×2): up, empty, 78% on Te, 12% on Mo, 11% on Cu", "0.98: up, empty, 71% on Mo, 29% on Te", "1.31 (×2): up, empty, 60% on Mo, 38% on Te", "0.78 (×2): down, empty, 78% on Te, 12% on Mo, 11% on Cu", "0.87: down, empty, 73% on Mo, 25% on Te", "0.94 (×2): down, empty, 68% on Mo, 30% on Te"], "r²SCAN+rVV10 with spin–orbit coupling": ["0.33 (×3): empty", "0.36 (×2): empty", "0.40: empty", "0.46: empty", "0.61: empty", "0.91 (×2): empty"]}, "charge_correction_eV": 2.59, "nearest_atoms": ["Cu 0.00 0.00 0.00", "Te 0.00 2.08 -1.60", "Te 1.80 -1.04 -1.60", "Te 1.80 -1.04 1.60", "Te -1.80 -1.03 -1.60", "Te 0.00 2.09 1.60", "Te -1.81 -1.04 1.60", "Mo 1.85 -3.23 0.00", "Mo 3.73 0.02 0.00", "Mo -1.85 -3.23 0.00", "Mo -1.88 3.23 0.00", "Mo 1.88 3.23 0.00", "Mo -3.73 0.02 0.00"], "next_states_found": [{"higher_by_eV": {"HSE06": 0.01}, "net_spin_μB": 1, "structure": "One Cu lies on a site of Mo, with 6 Te at 2.62 Å. Its moments are opposed (a broken-symmetry state), so this isn't a true gap between multiplets."}, {"higher_by_eV": {"HSE06": 0.02}, "net_spin_μB": 3, "structure": "One Cu lies 0.69 Å sideways from a site of Mo, with 6 Te at 2.54 (×4) and 3.04 (×2) Å and 2 Mo at 3.12 Å. Of the host's atoms, these have drawn together: Te–Te from 3.57 to 2.79 Å."}]}, {"charge": 1, "method": "HSE06", "net_spin_μB": 4, "structure": "One Cu lies 0.57 Å sideways from a site of Mo, with 6 Te at 2.54 (×4), 3.12 and 3.16 Å and 2 Mo at 3.20 Å.", "largest_moments_μB": ["Mo 0.60", "Mo 0.60", "Mo 0.46", "Mo 0.46", "Mo 0.43", "Mo 0.43", "Te 0.41"], "Bader_charges_e": ["Cu +0.15"], "one_electron_levels_in_the_gap_eV": {"HSE06": ["0.03: up, filled, 70% on Mo, 28% on Te", "0.88: up, empty, 72% on Te, 15% on Cu, 13% on Mo", "1.02: up, empty, 73% on Mo, 26% on Te", "1.46 (×2): up, empty, 58% on Mo, 40% on Te", "0.94: down, empty, 68% on Mo, 27% on Te, 5% on Cu", "0.98 (×2): down, empty, 50% on Te, 42% on Mo, 8% on Cu", "1.06: down, empty, 84% on Te, 13% on Mo", "1.14: down, empty, 67% on Mo, 31% on Te"], "r²SCAN+rVV10 with spin–orbit coupling": ["0.04: filled", "0.40: empty", "0.45 (×2): empty", "0.55 (×2): empty", "0.61: empty", "0.67: empty"]}, "charge_correction_eV": 0.65, "nearest_atoms": ["Cu 0.00 0.00 -0.01", "Te -0.49 1.81 1.70", "Te -0.49 1.82 -1.71", "Te 1.32 -1.33 1.70", "Te 1.33 -1.33 -1.71", "Te -2.31 -1.33 -1.63", "Te -2.33 -1.34 1.65", "Mo 3.19 -0.30 0.00", "Mo 1.33 2.91 0.00", "Mo -2.32 2.90 0.00", "Mo 1.35 -3.46 0.00", "Mo -2.36 -3.49 0.00", "Mo -4.21 -0.30 0.00", "Te 3.05 1.76 -1.78", "Te 3.04 1.76 1.77"], "next_states_found": [{"higher_by_eV": {"HSE06": 0.04}, "net_spin_μB": 2, "structure": "One Cu lies 0.10 Å along the normal and 0.59 Å sideways from a site of Mo, with 5 Te at 2.54 (×4) and 2.94 Å and 2 Mo at 3.18 Å. From it, that site's other neighbours are 1 Te at 3.36 Å. Its moments are opposed (a broken-symmetry state), so this isn't a true gap between multiplets."}]}, {"charge": 0, "method": "HSE06", "net_spin_μB": 1, "structure": "One Cu lies 0.73 Å sideways from a site of Mo, with 4 Te at 2.52 Å and 2 Mo at 3.08 Å. From it, that site's other neighbours are 2 Te at 3.24 and 3.31 Å.", "largest_moments_μB": ["Mo 0.83", "Mo 0.68", "Mo -0.64", "Mo 0.58", "Mo 0.48", "Te -0.44", "Te -0.41"], "Bader_charges_e": ["Cu +0.13"], "one_electron_levels_in_the_gap_eV": {"HSE06": ["0.03: up, filled, 70% on Mo, 29% on Te", "0.13: up, filled, 69% on Mo, 29% on Te", "1.01: up, empty, 72% on Te, 15% on Mo, 13% on Cu", "1.04: up, empty, 64% on Mo, 34% on Te", "1.13: up, empty, 83% on Te, 13% on Mo", "1.55: up, empty, 57% on Mo, 41% on Te", "0.03: down, filled, 82% on Te, 15% on Mo", "0.18: down, filled, 64% on Mo, 32% on Te", "0.99 (×2): down, empty, 50% on Te, 42% on Mo, 8% on Cu", "1.29: down, empty, 70% on Mo, 30% on Te"], "r²SCAN+rVV10 with spin–orbit coupling": ["0.15 (×2): filled", "0.52: empty", "0.59 (×2): empty", "0.67 (×2): empty", "0.73: empty"]}, "nearest_atoms": ["Cu 0.00 0.00 0.02", "Te -0.61 1.74 1.73", "Te 1.19 -1.43 1.72", "Te -0.61 1.73 -1.71", "Te 1.18 -1.42 -1.69", "Te -2.43 -1.44 1.60", "Te -2.46 -1.46 -1.65", "Mo 3.05 -0.38 0.01", "Mo 1.21 2.83 0.01", "Mo -2.42 2.82 0.00", "Mo -4.34 -0.41 -0.01", "Mo 1.32 -3.55 0.00", "Mo -2.60 -3.59 -0.01", "Te 2.92 1.67 1.78", "Te 2.92 1.67 -1.77"], "next_states_found": [{"higher_by_eV": {"HSE06": 0.01}, "net_spin_μB": 5, "structure": "One Cu lies on a site of Mo, with 6 Te at 2.71 Å."}, {"higher_by_eV": {"HSE06": 0.01}, "net_spin_μB": 3, "structure": "One Cu lies 0.77 Å sideways from a site of Mo, with 4 Te at 2.51 Å and 2 Mo at 3.05 Å. From it, that site's other neighbours are 2 Te at 3.28 and 3.32 Å. Its moments are opposed (a broken-symmetry state), so this isn't a true gap between multiplets."}]}, {"charge": -1, "method": "HSE06", "net_spin_μB": 2, "structure": "One Cu lies 0.09 Å along the normal and 0.72 Å sideways from a site of Mo, with 5 Te at 2.51 (×4) and 3.06 Å and 2 Mo at 3.07 and 3.12 Å. From it, that site's other neighbours are 1 Te at 3.40 Å.", "largest_moments_μB": ["Mo 0.84", "Mo -0.77", "Mo 0.68", "Mo -0.61", "Mo 0.60", "Mo 0.46", "Te 0.42"], "Bader_charges_e": ["Cu +0.13"], "one_electron_levels_in_the_gap_eV": {"HSE06": ["0.02: up, filled, 67% on Mo, 32% on Te", "0.14: up, filled, 54% on Te, 44% on Mo", "0.18: up, filled, 64% on Mo, 33% on Te", "0.23: up, filled, 50% on Mo, 48% on Te", "1.08: up, empty, 71% on Te, 15% on Cu, 14% on Mo", "1.28: up, empty, 55% on Mo, 42% on Te", "0.14: down, filled, 68% on Mo, 31% on Te", "0.32: down, filled, 62% on Mo, 33% on Te, 5% on Cu", "1.08: down, empty, 71% on Te, 14% on Cu, 14% on Mo", "1.17: down, empty, 84% on Te, 13% on Mo", "1.35: down, empty, 68% on Mo, 31% on Te"], "r²SCAN+rVV10 with spin–orbit coupling": ["0.10 (×2): filled", "0.18 (×2): filled", "0.23: filled", "0.29: filled", "0.58: empty", "0.61: empty", "0.68: empty", "0.72: empty", "1.01: empty"]}, "charge_correction_eV": 0.63, "nearest_atoms": ["Cu 0.00 0.00 -0.09", "Te 0.02 2.73 -1.49", "Te -1.84 -0.35 -1.77", "Te 1.80 -0.31 1.64", "Te -1.77 -0.32 1.66", "Te 1.87 -0.35 -1.75", "Te 0.02 2.88 1.72", "Mo -1.84 -2.46 -0.04", "Mo 1.90 -2.48 -0.04", "Mo 3.74 0.66 -0.01", "Mo 1.84 3.97 0.04", "Mo -3.70 0.61 -0.02", "Mo -1.75 4.03 0.04", "Te 0.02 -3.37 -1.80", "Te 0.02 -3.36 1.73"], "next_states_found": [{"higher_by_eV": {"HSE06": 0.06}, "net_spin_μB": 4, "structure": "One Cu lies 0.10 Å along the normal and 0.61 Å sideways from a site of Mo, with 5 Te at 2.61 (×3), 2.62 and 2.87 Å and 2 Mo at 3.09 Å. From it, that site's other neighbours are 1 Te at 3.28 Å. Its moments are opposed (a broken-symmetry state), so this isn't a true gap between multiplets."}, {"higher_by_eV": {"HSE06": 0.1}, "net_spin_μB": 2, "structure": "One Cu lies 0.29 Å along the normal and 0.63 Å sideways from a site of Mo, with 5 Te at 2.53 (×4) and 2.80 Å and 2 Mo at 3.13 Å. From it, that site's other neighbours are 1 Te at 3.74 Å. Its moments are opposed (a broken-symmetry state), so this isn't a true gap between multiplets."}]}, {"charge": -2, "method": "HSE06", "net_spin_μB": 1, "structure": "One Cu lies 0.27 Å along the normal and 0.74 Å sideways from a site of Mo, with 5 Te at 2.50 (×2), 2.52 (×2) and 2.92 Å and 2 Mo at 3.07 and 3.09 Å. From it, that site's other neighbours are 1 Te at 3.82 Å.", "largest_moments_μB": ["Mo 0.80", "Mo 0.79", "Mo -0.63", "Mo 0.59", "Mo -0.52", "Mo -0.49", "Te 0.20"], "Bader_charges_e": ["Cu +0.14"], "one_electron_levels_in_the_gap_eV": {"HSE06": ["0.09: up, filled, 67% on Mo, 32% on Te", "0.25: up, filled, 62% on Mo, 35% on Te", "0.45 (×2): up, filled, 56% on Te, 40% on Mo", "1.22: up, empty, 67% on Te, 19% on Mo, 14% on Cu", "0.27: down, filled, 69% on Mo, 30% on Te", "0.30: down, filled, 65% on Mo, 30% on Te", "0.52: down, filled, 78% on Te, 20% on Mo", "1.25 (×2): down, empty, 55% on Te, 36% on Mo, 10% on Cu"], "r²SCAN+rVV10 with spin–orbit coupling": ["0.14: filled", "0.25 (×2): filled", "0.28: filled", "0.32: filled", "0.38: filled", "0.42: filled", "0.77 (×2): empty", "0.83: empty"]}, "charge_correction_eV": 2.6, "nearest_atoms": ["Cu 0.00 0.00 0.32", "Te -2.31 -1.35 1.48", "Te 1.04 -1.35 -1.53", "Te -0.63 1.59 -1.51", "Te 1.27 -1.47 1.89", "Te -0.63 1.85 1.92", "Te -2.61 -1.53 -2.01", "Mo 3.04 -0.41 0.12", "Mo 1.18 2.85 0.11", "Mo -4.29 -0.48 -0.09", "Mo -2.56 -3.51 -0.09", "Mo 1.25 -3.54 0.05", "Mo -2.43 2.86 0.06", "Te 2.91 1.68 1.86", "Te 2.87 1.65 -1.66"], "next_states_found": [{"higher_by_eV": {"HSE06": 0.07}, "net_spin_μB": 3, "structure": "One Cu lies 0.09 Å along the normal and 0.70 Å sideways from a site of Mo, with 5 Te at 2.58 (×4) and 2.98 Å and 2 Mo at 3.05 and 3.10 Å. From it, that site's other neighbours are 1 Te at 3.34 Å. Its moments are opposed (a broken-symmetry state), so this isn't a true gap between multiplets."}, {"higher_by_eV": {"HSE06": 0.09}, "net_spin_μB": 3, "structure": "One Cu lies 0.27 Å along the normal and 0.69 Å sideways from a site of Mo, with 5 Te at 2.58 (×2), 2.60 (×2) and 2.74 Å and 2 Mo at 3.04 Å. From it, that site's other neighbours are 1 Te at 3.78 Å. Its moments are opposed (a broken-symmetry state), so this isn't a true gap between multiplets."}]}], "lowest_neutral_shapes_of_the_search": [{"method": "r²SCAN+rVV10, roughly, in the small cell", "above_the_lowest_eV": 0.0, "net_spin_μB": 3, "structure": "One Cu lies 0.92 Å sideways from a site of Mo, with 4 Te at 2.52 Å and 2 Mo at 2.92 Å. From it, that site's other neighbours are 2 Te at 3.39 and 3.44 Å."}, {"method": "r²SCAN+rVV10, roughly, in the small cell", "above_the_lowest_eV": 0.03, "net_spin_μB": 1, "structure": "One Cu lies 0.11 Å along the normal and 0.83 Å sideways from a site of Mo, with 5 Te at 2.52 (×4) and 3.11 Å and 2 Mo at 2.99 Å. From it, that site's other neighbours are 1 Te at 3.54 Å."}, {"method": "r²SCAN+rVV10, roughly, in the small cell", "above_the_lowest_eV": 0.1, "net_spin_μB": 3, "structure": "One Cu lies on a site of Mo, with 6 Te at 2.62 (×4) and 2.75 (×2) Å."}, {"method": "r²SCAN+rVV10, roughly, in the small cell", "above_the_lowest_eV": 0.12, "net_spin_μB": 1, "structure": "One Cu lies 0.18 Å along the normal and 0.65 Å sideways from a site of Mo, with 5 Te at 2.55 (×2), 2.57, 2.61 and 2.84 Å and 2 Mo at 3.01 and 3.19 Å. From it, that site's other neighbours are 1 Te at 3.51 Å."}], "run_times": ["r²SCAN+rVV10 single point in our DFT code (36 atoms): 14 s on 4 vCPUs (AMD EPYC).", "r²SCAN+rVV10 rough relaxations of the search, up to eight in turn, in our DFT code, 29 runs (36 atoms): 63 to 1,562 s each on 4 vCPUs (AMD EPYC, Intel Xeon).", "relaxations with a learned potential, and not DFT (36 atoms): 3 s on one shared H100.", "relaxations with the learned potential PET-MAD, and not DFT (36 atoms): 97 s on 16 vCPUs (AMD EPYC).", "r²SCAN+rVV10 single point in our DFT code, 7 runs (108 atoms): 43 to 179 s each on 16 vCPUs (AMD EPYC, Intel Xeon).", "r²SCAN+rVV10 relaxation in our DFT code, 28 runs (108 atoms): 113 to 2,599 s each on 16 vCPUs (AMD EPYC, Intel Xeon).", "HSE06 single point in our DFT code (108 atoms): 14 s on one H100.", "HSE06 relaxation in our DFT code, 32 runs (108 atoms): 16 to 60 s each on one H200.", "HSE06 search for a lower electronic state in our DFT code, 5 runs (108 atoms): 48 to 57 s each on one H200.", "HSE06 search for a lower electronic state in our DFT code, 4 runs (108 atoms): 1,301 to 5,024 s each on 32 vCPUs (AMD EPYC, Intel Xeon).", "r²SCAN+rVV10 search for a lower electronic state in our DFT code, 9 runs (108 atoms): 280 to 3,190 s each on 16 vCPUs (AMD EPYC, Intel Xeon).", "screened hybrid single point in our DFT code (108 atoms): 31 s on one H200.", "screened hybrid single point with a search for a lower electronic state in our DFT code, 5 runs (108 atoms): 124 to 172 s each on one H200.", "rev-vdW-DF2 single point in our DFT code (108 atoms): 26 s on 16 vCPUs (AMD EPYC).", "rev-vdW-DF2 relaxation with a search for a lower electronic state in our DFT code, 5 runs (108 atoms): 178 to 487 s each on 16 vCPUs (AMD EPYC, Intel Xeon).", "r²SCAN+rVV10 spin–orbit single point in our DFT code (108 atoms): 15 s on one H200.", "r²SCAN+rVV10 spin–orbit single point with a search for a lower electronic state in our DFT code, 4 runs (108 atoms): 50 to 66 s each on one H200.", "r²SCAN+rVV10 spin–orbit single point with a search for a lower electronic state in our DFT code (108 atoms): 58 s on one H100."]}